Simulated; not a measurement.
{"formula": "CuCl", "space_group": "F-43m", "property": "relaxed structure and ground state", "method": {"name": "LDA", "program": "dft", "in_general": "The crystal is relaxed with density functional theory in a plane-wave PAW code, using LDA, the local density approximation, with spin. DFT starts from a learned potential's guess (PET-MAD or PET-OMat) where that lies near the starting structure, and from the starting structure too where the guess goes far. A few collinear magnetic orders are tried wherever a moment survives, and the relaxation keeps the starting symmetry unless such an order lowers it. All this is at 0 K, for perfectly ordered crystals, without zero-point energy, spin–orbit coupling, a Hubbard U or long-range dispersion forces.", "caveats": ["Its PAW files were made for PBE, and in tests two programs' LDA formation energies typically differed by 0.01 eV per atom, and by 0.02 in oxides."]}, "values": {"volume_Å3_per_atom": 17.66, "density_g_per_cm3": 4.66, "formation_energy_eV_per_atom": -0.542, "band_gap_eV": 0.63, "least_direct_gap_eV": 0.63, "magnetic_order": "none"}, "structure": {"cell": {"a": 5.208}, "sites": [["Cu", "4a", 0, 0, 0], ["Cl", "4c", 0.25, 0.25, 0.25]], "relaxed_in": "LDA", "starting_structure": "a measured one from the Crystallography Open Database", "before_relaxation": {"space_group": "F-43m", "cell": {"a": 5.42}, "sites": [["Cu", "4a", 0, 0, 0], ["Cl", "4c", 0.25, 0.25, 0.25]]}}, "measured": ["Measured at an unlisted temperature: a = 5.420 Å (Hull and Keen, Physical Review B, 1994; COD 9013925). The relaxed volume is 11.3% smaller."], "notes_on_the_results": {"notes": ["Relaxed CuCl: space group F-43m, 2 atoms in the primitive cell, 17.66 Å³ per atom, 4.66 g/cm³", "Neighbours: Cu has 4 Cl at 2.26 Å [CuCl₄ tetrahedron]. Cl has 4 Cu at 2.26 Å. The shortest Cu–Cu distance is 3.68 Å.", "Formation energy: −0.542 eV per atom, from fcc Cu (space group Fm-3m) and Cl₂ molecules.", "Magnetism: no moments. No lower state came from starting with parallel or opposed spins.", "Band gap (LDA): 0.63 eV, direct, at Γ."]}, "run_times": {"this_calculation": ["LDA single point, 6 runs: from 1 s (2 atoms, 6×6×6 k-mesh, spin-polarised) to 12 s (4 atoms, 256 k-points, spin-polarised, light settings) on 4 vCPUs (Intel Xeon), summing to 21 s.", "LDA relaxation (2 atoms, 8×8×8 k-mesh, 5 steps): 5 s on 4 vCPUs (Intel Xeon).", "LDA single point with band energies, 2 runs (2 atoms, 9×9×9 k-mesh): 1 s (bands at 2 k-points) and 2 s (bands at 132 k-points) on 4 vCPUs (Intel Xeon).", "Together these used 1.9 vCPU-minutes."]}}